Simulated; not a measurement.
{"formula": "ScFeNiP2", "space_group": "I-4m2", "property": "orbital make-up of the electronic states", "method": {"name": "r²SCAN, with Löwdin's projections of the states", "program": "our DFT code", "known_error": "In our tests on 61 crystals, our DFT code and VASP agreed within 0.05 eV on a centre and 1 point on a share nine times in ten, but another choice of orbitals often changes a share by 10 to 60% of itself, and typically moves a centre by 0.1 eV, or by 0.3 for an early metal's d and 0.7 for a metal's p."}, "notes": ["Our DFT code projects the states on free atoms' orbitals, made orthogonal by Löwdin's method, and our own script averages over energy, so counts and shares are approximate.", "A shell's centre is the mean energy of the middle 80% of its filled states, over all its element's atoms, and its marks are the means around their 10% and 90% points. Its count includes its share of the bonds, so a formally empty shell has one too.", "Energies are from the Fermi level, and states are counted down to −12 eV, or −17 for Sc 3d and P 3p. A shell may have gaps between its marks, so its centre is a mean and needn't be a level. Weight in a distant band can pull a mark far out, and the centre too.", "Densities of states are of both spins, and are converged to about 5%, except beside narrow peaks and in dips. Those at the Fermi level are averaged over about 0.1 eV, so beside a steep edge they take in its tail.", "The rest of the states lies in shells that aren't named, such as most elements' outer s, or in no orbital, as between the atoms. Most metals' empty p shells aren't projected on, so their neighbours' counts and shares take in part of that weight.", "The d shell of Sc is wide enough to take in part of the neighbours' states, so its weight in the filled states and at the Fermi level can be too high.", "The remaining notes are on the crystal's structure and ground state.", "r²SCAN puts the magnetic metals Cr, Fe and Co too low in energy beside many of their compounds, so one that has been made can seem unstable, most of all where that element is among its competing phases.", "r²SCAN can give a metal moments that are too large, or that the real one lacks, and can choose the wrong order."], "caution": "The crystal's structure or ground state is in some doubt; see the notes after the results.", "structure": {"cell": {"a": 3.753, "c": 9.211}, "sites": [["Sc", "2a", 0, 0, 0], ["Fe", "2c", 0, 0.5, 0.25], ["Ni", "2d", 0, 0.5, 0.75], ["P", "4e", 0, 0, 0.378]], "relaxed_in": "r²SCAN", "starting_structure": "a calculated one from the Open Quantum Materials Database"}, "values": {"filled_shells": {"Sc 3d": {"electrons_per_atom": 2.0, "centre_eV": -2.81, "lower_mark_eV": -8.4, "upper_mark_eV": -0.5}, "Fe 3d": {"electrons_per_atom": 7.1, "centre_eV": -2.29, "lower_mark_eV": -5.1, "upper_mark_eV": -0.7}, "Ni 3d": {"electrons_per_atom": 8.9, "centre_eV": -2.93, "lower_mark_eV": -5.1, "upper_mark_eV": -1.3}, "P 3p": {"electrons_per_atom": 3.8, "centre_eV": -5.59, "lower_mark_eV": -8.3, "upper_mark_eV": -2.5}}, "states_at_the_fermi_level_per_eV_per_atom": 0.36, "mean_states_per_eV_per_atom_in_ranges_from_the_fermi_level": {"−1.5 to 0 eV": 0.71, "−0.3 to 0 eV": 0.4, "0 to 0.3 eV": 0.3, "0 to 1.5 eV": 0.47}, "shares_at_the_fermi_level_percent": {"Fe 3d": 36, "Sc 3d": 24, "Ni 3d": 14, "P 3p": 14, "the rest": 11}, "states_at_the_fermi_level_per_eV_per_atom_of_its_element": {"Sc 3d": 0.44, "Fe 3d": 0.65, "Ni 3d": 0.26, "P 3p": 0.13}}, "ground_state": {"method": "r²SCAN", "program": "our DFT code", "energy_above_hull_meV_per_atom": 40, "magnetic_order": "ferromagnetic", "kind_of_order_is_decided_in_this_method": false}, "notes_on_the_results": {"notes": ["Within 1.5 eV of the Fermi level the density of states, per eV and atom and averaged over about 0.1 eV, is highest (1.29) at −1.15 eV. It stays above half of that from −1.33 to −0.63 eV. Within 1.5 eV of the Fermi level it is lowest (0.27) at +0.30 eV.", "The remaining notes are on the crystal's structure and ground state.", "The magnetic order is undecided, since the lowest states are too close to rank with confidence."]}, "run_times": {"this_property": ["Our DFT code, r²SCAN single point with density of states (5 atoms, 10×10×10 k-mesh, 19×19×19 k-mesh for the density of states, spin-polarised): 37 s on 16 vCPUs (AMD EPYC)."]}}